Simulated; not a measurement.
{"material": "amorphous SiO₂/largely crystalline HfO₂ with an oxide layer of 75% Li and 25% Th", "family": "dipole layers between amorphous silica and largely crystalline hafnia", "design": {"dopant": "Th", "codopant": "Li", "share": 75}, "added_cations_1e14_per_cm2": {"Li": 5.44, "Th": 1.81}, "method": "Learned potentials made this structure. NEP89 quenched the two films, and PET-MAD relaxed them, and then, with every mass set to 25 u, melted the middle of the stack at 5000 K, held it at 3200 K for 4.5 ps, cooled it to 1400 K in 9 ps and then to 100 K, and relaxed it. r²SCAN at 500 eV (PAW, Γ point, dipole correction) then relaxed it for up to 12 steps, towards 0.12 eV/Å. Atoms tagged 0 stayed where the potentials put them, and those tagged 2 moved as one body. The undoped stacks' and crystalline oxides' values were calculated beforehand in the DFT code, with the same PAW files. A threshold shift is the vacuum step of a blank, which is the same stack with a layer of HfO₂, less this stack's.", "check_against_measurements": "This method missed its check: for six elements, differences between mean shifts were 0.32 V off, where 0.25 was allowed and predicting no change gives 0.44. That supports a large change's direction, and not its size. The other quantities are unchecked. No measured shift was compared for Li. No measured shift was compared for Th.", "limits": "There is no silicon channel, gate metal or fixed charge, and the layer was put at the interface by hand. The potentials have no explicit long-range electrostatics. PET-MAD's energies favour large dipoles more than r²SCAN's do, so it probably exaggerates differences between layers. The slab's free faces can set its gap. The melt's height is fixed by an assumed volume for each oxide, which the added thickness mostly repeats.", "note": "This is one small glass. Its step scatters from glass to glass by 0.6 to 1.2 V, depending on the layer, so only the mean of many is a prediction. A state's shares are as the DFT code divides it among the atoms, and another division would give other shares.", "zero_of_the_shifts": "The blank only adds HfO₂ to HfO₂, which should shift nothing, yet its vacuum step lies 0.26 ± 0.05 V from that of the stack with no layer, for an unknown cause. So the zero of these shifts is unsure by about that much, and those from the blank were mostly more negative than the measured ones.", "threshold_shift_of_all_cells_V": {"mean": -0.895, "standard_error": 0.072, "cells": 128, "mean_from_the_stack_with_no_layer": -0.631}, "r2SCAN": {"vacuum_step_hafnia_less_silica_eV": -0.97, "slab_gap_eV": 4.252, "highest_filled_state_shares": {"Si": 0.04, "O": 0.93, "Hf": 0.0, "Th": 0.0, "Li": 0.03}, "lowest_empty_state_shares": {"Si": 0.0, "O": 0.4, "Hf": 0.6, "Th": 0.0, "Li": 0.0}, "threshold_shift_V": -0.871, "largest_force_left_eV_per_angstrom": 0.116, "dopants": {"Li": {"effective_coordination_number": 3.05, "oxygen_bond_angstrom": 1.955, "share_of_its_oxygens_on_Si": 0.63, "share_of_its_oxygens_on_Hf": 0.53}, "Th": {"effective_coordination_number": 4.76, "oxygen_bond_angstrom": 2.29, "share_of_its_oxygens_on_Si": 0.67, "share_of_its_oxygens_on_Hf": 0.33}}, "Si_O_Si_bridges": 42, "oxygens_on_one_Si": 12, "O_O_bonds": 0}, "structure_from_the_learned_potentials": {"cell_angstrom": [10.5, 10.5, 28.0], "elements": "Si O O O O Si Si O O O Si O Si O O Si Si O Si Si O O O O O O O Si O O Si O O O O O O O Si O Si Si O O Si O Si O O O O Si O O O O Si O O O Si O O Si O O Si O O Si Si Si O O O O Hf O O Hf Hf O O O O O Hf O O O O O Hf O O O Hf O O O O O O Hf O O Hf Hf Hf O O O O O Hf O O Hf Hf Hf O O Hf O O Hf O O O O Hf Hf O O Hf O Hf O Hf Hf O Hf Hf O Th Li Li Li Li O Li O Li O O Th O O O", "tags": "111110100100100011010101010011010011110010011010100100100001111001011011112111211211121112121122212211112122121221111112222221212122112222122222111111111111111", "positions_angstrom": [[0.842, 4.178, 13.857], [7.065, 9.4, 12.491], [2.443, 8.542, 10.911], [7.563, 0.813, 10.699], [10.256, 4.347, 12.591], [1.683, 9.349, 6.025], [9.469, 6.23, 9.786], [3.358, 4.165, 8.62], [4.925, 0.256, 5.782], [2.284, 4.797, 13.422], [9.61, 0.079, 6.209], [5.833, 0.377, 8.249], [2.766, 2.051, 11.391], [0.012, 7.313, 8.901], [5.95, 8.423, 5.453], [5.747, 9.278, 8.519], [7.995, 2.324, 10.128], [1.511, 3.048, 11.118], [7.364, 8.308, 6.297], [5.181, 1.671, 12.899], [2.105, 6.207, 7.868], [0.299, 4.818, 15.207], [8.967, 1.576, 6.031], [3.809, 6.063, 15.123], [4.511, 8.769, 7.574], [5.885, 9.13, 10.118], [7.072, 8.589, 7.88], [4.584, 9.181, 5.979], [8.574, 6.374, 11.095], [4.673, 0.784, 14.171], [1.116, 0.447, 8.33], [3.802, 2.557, 12.541], [8.209, 4.13, 6.721], [3.106, 8.949, 5.302], [9.303, 0.642, 13.818], [3.473, 6.899, 12.57], [7.149, 3.619, 10.569], [5.22, 0.6, 11.673], [8.014, 2.541, 6.953], [8.266, 6.064, 8.621], [0.01, 3.686, 11.1], [0.682, 6.831, 7.496], [0.907, 7.991, 6.418], [0.635, 9.777, 15.108], [6.463, 10.195, 11.226], [1.533, 2.036, 8.315], [10.121, 9.779, 13.8], [8.243, 2.182, 8.525], [10.232, 4.738, 9.877], [2.145, 10.183, 7.336], [6.48, 2.259, 6.545], [1.541, 9.839, 11.286], [10.131, 0.107, 7.766], [10.202, 5.732, 6.84], [1.048, 2.581, 14.045], [7.892, 6.78, 6.128], [8.597, 5.654, 7.072], [3.987, 2.076, 7.355], [8.492, 9.428, 5.889], [9.444, 2.456, 10.934], [3.701, 5.602, 13.578], [1.868, 5.839, 10.595], [0.428, 9.492, 12.374], [5.31, 1.259, 6.986], [0.48, 10.253, 5.331], [3.52, 1.936, 9.963], [3.064, 2.584, 8.553], [1.075, 10.426, 9.85], [3.933, 6.496, 9.794], [2.675, 5.5, 9.188], [2.978, 7.026, 11.054], [7.527, 8.526, 13.832], [3.828, 7.989, 18.972], [9.094, 5.586, 17.123], [2.067, 9.316, 20.885], [0.296, 2.769, 18.788], [7.345, 9.376, 17.233], [6.906, 7.032, 13.845], [9.065, 9.316, 20.883], [3.86, 9.342, 17.528], [2.067, 6.873, 18.636], [3.817, 8.99, 22.697], [7.29, 7.97, 18.732], [4.134, 3.131, 15.537], [0.366, 0.24, 18.855], [2.062, 1.343, 20.683], [0.289, 4.298, 17.243], [0.329, 5.484, 19.025], [3.819, 5.46, 18.991], [5.566, 4.064, 20.883], [9.181, 2.993, 16.866], [9.067, 4.068, 20.887], [5.581, 6.709, 18.591], [5.502, 0.23, 17.041], [3.816, 1.297, 22.638], [0.315, 6.549, 22.648], [3.818, 10.429, 21.167], [2.034, 5.559, 17.095], [7.316, 6.548, 22.643], [2.067, 4.068, 20.882], [0.362, 8.027, 18.739], [7.333, 0.212, 18.988], [3.81, 0.212, 19.074], [5.548, 1.502, 18.616], [0.319, 3.738, 22.696], [9.035, 0.32, 16.965], [5.566, 7.843, 22.273], [0.315, 10.431, 21.168], [7.52, 4.35, 17.033], [7.315, 3.738, 22.698], [3.957, 2.747, 18.373], [0.315, 8.991, 22.696], [9.064, 1.344, 20.686], [7.111, 2.702, 18.238], [3.726, 4.37, 16.984], [5.075, 4.957, 13.021], [5.616, 5.28, 17.069], [9.06, 1.635, 18.479], [9.09, 6.928, 18.602], [9.065, 7.844, 22.274], [9.067, 6.595, 20.689], [3.817, 6.548, 22.645], [5.565, 2.592, 22.273], [5.564, 1.343, 20.687], [0.316, 1.298, 22.64], [2.043, 1.69, 18.541], [7.314, 8.989, 22.698], [2.32, 0.345, 16.994], [5.564, 6.591, 20.69], [9.108, 8.322, 17.007], [9.066, 2.592, 22.272], [2.065, 7.845, 22.277], [1.896, 2.98, 16.873], [7.324, 5.45, 19.015], [0.316, 5.183, 21.174], [5.567, 9.314, 20.881], [3.817, 5.181, 21.172], [7.317, 1.297, 22.644], [0.314, 9.456, 17.158], [7.316, 5.18, 21.171], [2.065, 6.595, 20.692], [2.066, 2.593, 22.269], [7.317, 10.431, 21.17], [3.816, 3.739, 22.697], [2.718, 1.582, 14.983], [5.562, 6.821, 15.406], [6.088, 0.432, 15.189], [2.118, 6.784, 15.621], [8.285, 1.395, 12.596], [2.345, 0.59, 11.974], [9.326, 1.58, 15.397], [6.579, 2.422, 13.116], [6.961, 5.342, 9.809], [7.058, 9.354, 15.176], [5.454, 8.114, 17.0], [7.237, 4.839, 12.996], [2.175, 8.267, 16.978], [7.395, 4.364, 15.072], [9.145, 8.47, 13.86]]}, "structure_after_r2SCAN": {"cell_angstrom": [10.5, 10.5, 28.0], "elements": "Si O O O O Si Si O O O Si O Si O O Si Si O Si Si O O O O O O O Si O O Si O O O O O O O Si O Si Si O O Si O Si O O O O Si O O O O Si O O O Si O O Si O O Si O O Si Si Si O O O O Hf O O Hf Hf O O O O O Hf O O O O O Hf O O O Hf O O O O O O Hf O O Hf Hf Hf O O O O O Hf O O Hf Hf Hf O O Hf O O Hf O O O O Hf Hf O O Hf O Hf O Hf Hf O Hf Hf O Th Li Li Li Li O Li O Li O O Th O O O", "tags": "111110100100100011010101010011010011110010011010100100100001111001011011112111211211121112121122212211112122121221111112222221212122112222122222111111111111111", "positions_angstrom": [[1.015, 4.289, 13.78], [7.252, 9.397, 12.387], [2.674, 8.605, 10.782], [7.627, 0.827, 10.646], [10.415, 4.442, 12.525], [1.683, 9.349, 6.025], [9.495, 6.216, 9.763], [3.358, 4.165, 8.62], [4.925, 0.256, 5.782], [2.528, 4.653, 13.26], [9.61, 0.079, 6.209], [5.833, 0.377, 8.249], [2.844, 2.051, 11.348], [0.012, 7.313, 8.901], [5.95, 8.423, 5.453], [5.747, 9.278, 8.519], [8.017, 2.354, 10.117], [1.573, 3.036, 11.064], [7.364, 8.308, 6.297], [5.309, 1.655, 12.827], [2.105, 6.207, 7.868], [0.69, 5.166, 15.065], [8.967, 1.576, 6.031], [4.036, 6.02, 14.952], [4.511, 8.769, 7.574], [5.934, 9.104, 10.106], [7.072, 8.589, 7.88], [4.584, 9.181, 5.979], [8.653, 6.356, 11.104], [4.804, 0.787, 14.113], [1.116, 0.447, 8.33], [3.921, 2.543, 12.465], [8.209, 4.13, 6.721], [3.106, 8.949, 5.302], [9.558, 0.629, 13.612], [3.532, 6.913, 12.513], [7.167, 3.657, 10.5], [5.299, 0.561, 11.623], [8.014, 2.541, 6.953], [8.266, 6.064, 8.621], [0.082, 3.708, 11.065], [0.682, 6.831, 7.496], [0.907, 7.991, 6.418], [0.904, 9.831, 14.942], [6.559, 10.184, 11.172], [1.533, 2.036, 8.315], [10.342, 9.754, 13.684], [8.243, 2.182, 8.525], [10.294, 4.738, 9.823], [2.145, 10.183, 7.336], [6.48, 2.259, 6.545], [1.692, 9.821, 11.222], [10.131, 0.107, 7.766], [10.202, 5.732, 6.84], [1.0, 2.704, 14.132], [7.892, 6.78, 6.128], [8.597, 5.654, 7.072], [3.987, 2.076, 7.355], [8.492, 9.428, 5.889], [9.459, 2.528, 10.944], [3.888, 5.564, 13.409], [1.89, 5.919, 10.582], [0.635, 9.328, 12.293], [5.31, 1.259, 6.986], [0.48, 10.253, 5.331], [3.58, 1.911, 9.924], [3.064, 2.584, 8.553], [1.115, 10.419, 9.839], [3.994, 6.445, 9.751], [2.675, 5.5, 9.188], [3.073, 7.055, 10.99], [7.729, 8.568, 13.745], [4.191, 8.196, 18.796], [9.441, 5.762, 16.932], [2.442, 9.53, 20.683], [0.672, 2.966, 18.626], [7.714, 9.568, 17.059], [7.065, 7.092, 13.787], [9.44, 9.53, 20.682], [4.22, 9.503, 17.328], [2.446, 7.062, 18.438], [4.192, 9.204, 22.496], [7.628, 8.166, 18.531], [4.422, 3.244, 15.292], [0.732, 0.438, 18.68], [2.437, 1.557, 20.482], [0.645, 4.492, 17.099], [0.676, 5.686, 18.841], [4.199, 5.658, 18.794], [5.941, 4.278, 20.682], [9.571, 3.177, 16.686], [9.442, 4.282, 20.685], [5.934, 6.873, 18.382], [5.884, 0.386, 16.877], [4.19, 1.511, 22.436], [0.69, 6.763, 22.446], [4.192, 10.642, 20.965], [2.395, 5.709, 16.958], [7.691, 6.762, 22.441], [2.442, 4.281, 20.68], [0.726, 8.209, 18.55], [7.719, 0.414, 18.797], [4.169, 0.408, 18.87], [5.909, 1.684, 18.42], [0.694, 3.952, 22.495], [9.42, 0.491, 16.777], [5.941, 8.057, 22.072], [0.69, 10.644, 20.966], [7.89, 4.507, 16.828], [7.69, 3.952, 22.497], [4.334, 2.918, 18.135], [0.69, 9.205, 22.495], [9.439, 1.558, 20.485], [7.472, 2.878, 18.024], [4.085, 4.529, 16.715], [5.238, 4.995, 12.752], [5.976, 5.435, 16.834], [9.434, 1.816, 18.276], [9.434, 7.112, 18.402], [9.44, 8.058, 22.072], [9.442, 6.809, 20.488], [4.192, 6.761, 22.444], [5.94, 2.806, 22.071], [5.938, 1.557, 20.485], [0.69, 1.511, 22.438], [2.412, 1.877, 18.36], [7.689, 9.203, 22.496], [2.633, 0.506, 16.811], [5.939, 6.805, 20.488], [9.46, 8.494, 16.829], [9.441, 2.806, 22.071], [2.44, 8.059, 22.075], [2.237, 3.149, 16.685], [7.682, 5.646, 18.811], [0.691, 5.396, 20.972], [5.942, 9.528, 20.679], [4.192, 5.395, 20.97], [7.692, 1.51, 22.442], [0.67, 9.619, 17.004], [7.692, 5.394, 20.97], [2.44, 6.809, 20.491], [2.441, 2.806, 22.067], [7.692, 10.644, 20.968], [4.191, 3.952, 22.495], [2.89, 1.741, 14.85], [5.771, 6.91, 15.272], [6.355, 0.596, 15.024], [2.28, 6.814, 15.414], [8.384, 1.354, 12.531], [2.41, 0.607, 11.946], [9.812, 1.802, 15.061], [6.719, 2.374, 13.028], [6.809, 5.282, 9.658], [7.33, 9.499, 15.027], [5.761, 8.239, 16.792], [7.421, 4.922, 12.839], [2.545, 8.422, 16.778], [7.768, 4.379, 14.875], [9.345, 8.458, 13.779]]}, "run_times": ["melt and quench of 2 cells with the learned potential PET-MAD, 64 runs (159 atoms): 2,558 to 6,768 s each on 4 vCPUs (AMD EPYC, Intel Xeon).", "r²SCAN relaxation, 128 runs (159 atoms): 116 to 1,027 s each on 16 vCPUs (AMD EPYC, Intel Xeon).", "HSE06 single point, 4 runs (159 atoms): 545 to 753 s each on 16 vCPUs (Intel Xeon)."]}